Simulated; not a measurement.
{"formula": "FeRuRh4", "space_group": "Pmmm", "property": "Mössbauer parameters", "of": {"nucleus": "99Ru"}, "method": {"name": "r²SCAN", "program": "dft", "known_error": "In our tests its isomer shifts missed 11 measured ones by 0.06 mm/s on average, of a range of 1.9."}, "notes": ["The parameters are for atoms at rest. Velocities are for the γ ray of 89.4 keV. The coupling is eQVzz, for the excited level's tabulated quadrupole moment Q of +231 mb (Stone, IAEA, INDC(NDS)-0833, 2021).", "The hyperfine field rests on the calculated magnetic order, leaves out its orbital and dipolar parts, which can be as large, and isn't given as a value. In our tests on two oxides, with parallel spins, it was 0.9 and 2.9 times the measured one.", "The isomer shift is against Ru metal, from the density at the nucleus by a straight line that is fitted to the measured shifts of 11 sites. Four of those are complex ions, which we calculated in salts of our own choice. We haven't compared this nucleus's calculated couplings with measured ones.", "The gradients are those of the magnetic state, whose order, uneven filling of the orbitals or slight distortion can give a site a gradient or an asymmetry that the structure's symmetry forbids.", "Where the asymmetry is near 1, the signs and Vzz's axis say little.", "A range runs over a site's atoms, which the magnetic state makes differ.", "The remaining notes are on the crystal's structure and ground state.", "r²SCAN puts the magnetic metals Cr, Fe and Co too low in energy beside many of their compounds, so one that has been made can seem unstable, most of all where that element is among its competing phases.", "A non-collinear magnetic order, of which none was calculated, may be lower.", "r²SCAN can give a metal moments that are too large, or that the real one lacks, and can choose the wrong order."], "values": {"sites": {"Ru": {"isomer_shift_mm_per_s": -0.04, "quadrupole_coupling_mm_per_s": 0.17, "Vzz_1e21_V_per_m2": 2.25, "asymmetry": {"from": 0.67, "to": 0.98}, "contact_hyperfine_field_T": null}}}, "structure": {"cell": {"a": 2.686, "b": 3.745, "c": 8.059}, "sites": [["Fe", "1a", 0, 0, 0], ["Ru", "1h", 0.5, 0.5, 0.5], ["Rh", "2q", 0, 0, 0.3351], ["Rh", "2t", 0.5, 0.5, 0.1625]], "relaxed_in": "r²SCAN", "starting_structure": "a calculated one from the Alexandria database"}, "ground_state": {"method": "r²SCAN", "program": "dft", "energy_above_hull_meV_per_atom": 78, "magnetic_order": "antiferromagnetic"}, "notes_on_the_results": {"notes": ["At Ru the asymmetry is so near 1 that the quadrupole coupling and Vzz have no sign.", "At Ru the calculation gives a contact hyperfine field of size 0.0 to 1.5 T.", "By Löwdin's projections, Ru's d orbitals hold 7.18 electrons, and dxy + dx²−y² − (dxz + dyz)/2 − dz² is +0.07, with z along the axis of Vzz. These counts move charge from anions to cations, so they compare only between sites with like neighbours, and to about 0.03 electron. A positive imbalance makes Vzz more positive, but uneven p orbitals, which aren't counted, often outweigh it."]}, "run_times": {"this_property": ["r²SCAN single point with electric field gradients, 2 runs (24 atoms, spin-polarised): 78 s (280 k-points) and 2.4 min (576 k-points) on 16 vCPUs (AMD EPYC).", "r²SCAN single point (24 atoms, 336 k-points, spin-polarised): 92 s on 16 vCPUs (AMD EPYC).", "Together these used 84 vCPU-minutes."]}}